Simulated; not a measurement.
{"formula": "ZrP2Se", "space_group": "Pm", "property": "Bader charges", "method": {"name": "r²SCAN+rVV10, with Bader's analysis of the density", "program": "our DFT code", "known_error": "In our tests on over 100 crystals, our DFT code's and VASP's mean charges of an element differed by 0.01 e in the median, and by about 0.3 e at most, in perchlorates, where our DFT code's match a calculation with all the electrons."}, "notes": ["Sites are numbered by element in the order of the structure's list, and are given only where an element's atoms differ by 0.05 e or more.", "A Bader charge is not an oxidation state: in a salt it's usually smaller, and in an alloy it also counts how the atoms share the space.", "Our own script averages the atoms' charges, and gives any maximum of the density on a bond between two like atoms of a non-metal or metalloid to those atoms.", "Electrons between the atoms, as in an electride, count as an atom's unless the density has a maximum there."], "caution": "The crystal's structure or ground state is in some doubt; see the notes after the results.", "structure": {"cell": {"a": 3.589, "b": 3.423, "c": 6.812, "beta": 91.89}, "sites": [["Zr", "1a", 0, 0, 0], ["P", "1a", 0.4635, 0, 0.704], ["P", "1b", 1.0673, 0.5, 0.668], ["Se", "1b", 0.5077, 0.5, 0.175]], "relaxed_in": "r²SCAN+rVV10", "starting_structure": "a calculated one from the Alexandria database"}, "values": {"mean_charges_e": {"Zr": 1.81, "P": -0.38, "Se": -1.06}, "charges_of_unlike_sites_e": {"P1": -0.47, "P2": -0.28}, "mean_basin_volumes_Å3": {"Zr": 13.6, "P": 20.2, "Se": 29.6}}, "ground_state": {"method": "r²SCAN+rVV10", "program": "our DFT code", "energy_above_hull_meV_per_atom": 87, "magnetic_order": "none"}, "notes_on_the_results": {"notes": ["The remaining notes are on the crystal's structure and ground state.", "The crystal's relaxation moved far from the starting structure.", "The ground state's bands, in r²SCAN+rVV10, touch or overlap only slightly, and that functional can close a real gap."]}, "run_times": {"this_property": ["Our DFT code, r²SCAN+rVV10 single point with Bader charges (4 atoms, 2,548 k-points): 21 s on 16 vCPUs (AMD EPYC)."]}}